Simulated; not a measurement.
{"formula": "SrLaMo2O8", "space_group": "I-4", "property": "band gap", "method": {"name": "HSE06, without phonons or spin–orbit coupling", "program": "dft", "known_error": "In our one test on a magnet of a 4d or 5d metal HSE06's gap was about 2 eV wider than the measured one, and in 44 magnetic insulators of 3d metals it missed by 0.7 eV on average."}, "notes": ["Those differ slightly, which adds to the error of any difference between the runs, and can by itself fail a check.", "Whether the gap is direct is judged in the zone of the magnetic cell, which is twice as large as the crystal's primitive cell and folds its bands.", "An atomic sphere holds only a third to three quarters of a 4d or 5d ion's spin.", "The remaining notes are on the crystal's structure and ground state.", "The gap in r²SCAN+U may be too narrow, but a U on Mo or W can also open a gap in a crystal that is really a metal.", "r²SCAN+U can choose the wrong magnetic order, or give one to a crystal that really has none.", "A U can give moments to a compound with one d electron that really has none, as it does the metal SrVO₃, and VO₂, whose ions really pair."], "caution": "Some of these results are doubtful; see the notes after them.", "values": {"band_gap_eV": 1.52, "gap_type": "indirect", "least_direct_gap_eV": 1.57, "sizes_of_the_largest_moments_within_atomic_spheres_μB": {"Mo": 0.44}}, "structure": {"cell": {"a": 5.398, "c": 11.857}, "sites": [["Sr", "2a", 0, 0, 0], ["La", "2c", 0, 0.5, 0.25], ["Mo", "2b", 0, 0, 0.5], ["Mo", "2d", 0, 0.5, 0.75], ["O", "8g", 0.1452, 0.2345, 0.4184], ["O", "8g", 0.1585, 0.7513, 0.8269]], "relaxed_in": "r²SCAN+U (U = 2.7 eV on Mo)", "starting_structure": "a calculated one from the Alexandria database"}, "ground_state": {"method": "r²SCAN+U", "program": "dft", "energy_above_hull_meV_per_atom": 30, "band_gap_eV": 1.16, "magnetic_order": "antiferromagnetic"}, "notes_on_the_results": {"notes": ["HSE06 can hold up moments and open a false gap in a compound of a 4d or 5d metal that is really a metal, as many ruthenates and molybdates are."]}, "run_times": {"this_property": ["HSE06 single point with band energies (24 atoms, 24 k-points, bands at 5 k-points, spin-polarised): 2.0 min on 16 vCPUs (AMD EPYC).", "PBEsol+U single point, 2 runs (24 atoms, 8 k-points, spin-polarised): 10 to 17 s each on 4 vCPUs (AMD EPYC).", "PBEsol+U search for the lowest filling of the orbitals (24 atoms, 8 k-points, spin-polarised, light settings): 2.0 min on 4 vCPUs (AMD EPYC).", "HSE06 single point with band energies (24 atoms, 24 k-points, bands at 5 k-points, spin-polarised): 11 min on 16 vCPUs (AMD EPYC).", "Together these used 3.6 vCPU-hours."]}}